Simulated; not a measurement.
{"series": "the Ge 2p line of a film, from that of the Ge beside it, by the film", "what_changes": "the film or its model, and with it the interfaces' bonds and dipoles", "about": "These values are gathered from the members' own records, and the series may have further members that aren't given here. A pair of members is compared in the methods that have both. The methods disagree on it if two put it in opposite orders, each by more than any stated margin, and it's otherwise too close to tell if one is within that margin. Signs are counted likewise. A percentage is null where the mean size is within the margin. Agreement between methods doesn't show that they're right.", "quantities": [{"quantity": "the shift between their mean lines, in eV", "methods_and_checks": ["XPS binding energies by ΔSCF in VASP 6.6.1, with plane waves to 420 eV and PAW potentials, in the screened hybrid HSE06, the meta-GGA r²SCAN and the GGA PBEsol, each self-consistent. A binding energy is the total energy with one core electron taken from one atom, less the ground state's, with the atoms held. The valence electrons relax about the hole. The hole is spherical and has no spin, and the other core electrons are frozen, so there are no multiplets, spin–orbit splittings, satellites or widths. The structures were relaxed beforehand in our DFT code's HSE06. The runs have the one k-point (¼, ¼, ¼). The electron leaves the cell, and the hole's periodic images are removed by this study's own solution of Komsa and Pasquarello's model, with the layers' calculated optical permittivities. That leaves a lone hole at its nearest interface, with the thick layer on each side going on for ever, and with any layer of under 8.5 Å between them as it is. No layer has free carriers. Each binding energy is calculated as a difference from the same line in a gas. A shift uses no measured value. The valence edge of Ge is its bulk's, at the layer's middle in the clean stack, in each functional's own bands, and a crystal's includes spin–orbit coupling. Its distance from this cell's last filled level is our DFT code's, with r²SCAN's for PBEsol. A measurement from the Fermi level is higher by that level's height over the edge. Against measurements, this study's HSE06 values (r²SCAN's at metals) were off on average by 0.32 eV (28.4%) in 55 shifts of atoms at interfaces or defects (with the right sign in 50 of the 51 of 0.3 eV or more), 0.33 eV (12.1%) in 16 shifts between layers (with the right sign in 16 of the 16 of 0.3 eV or more) and 0.42 eV (42% of a typical shift of 1 eV) in 38 lines counted from another element's or from a metal's Fermi level. Our marks are 25% with nine right signs in ten for each of the first two groups, and 0.5 eV for the third. By those, the first misses. Without GeO₂'s values, whose miss led us to change Ge's PAW file, the first group was 0.29 eV (26.6%) off, and the first misses. 49 more measured values have no calculated one. A measured peak's assignment to a bonding is itself often inferred, and some were measured on another shell, as Ga's and Ge's 3d. Of the shifts in the first two groups, Ge's 5 were 0.70 eV (39%) off, too small. As a test of the frozen core, HSE06's shifts between gas molecules were set against all-electron ΔSCF in PySCF: Ge 2p was, on average over 4 shifts, 0.04 eV (1%) too large. Each value is a layer's mean, in one small model, and atoms of one bonding differ by a few tenths of an eV in a glass. The core is frozen but for the hole."], "members": [{"member": "Si₀.₂₅Ge₀.₇₅, in a stack of Ge on Si₀.₂₅Ge₀.₇₅(001)", "HSE06": 0.02, "r²SCAN": 0.01, "PBEsol": 0.01}, {"member": "amorphous GeO₂, in a stack of GeO₂ on Ge(001)", "note": "In our DFT code's HSE06 its barrier for holes from Ge into amorphous GeO₂, as a mean over its interfaces, is 0.64 eV (16%) under the median of 3 laboratories' measurements, which span 0.9 eV.", "HSE06": 2.38, "r²SCAN": 2.33, "PBEsol": 2.14}, {"member": "amorphous GeO₂, in a stack of GeO₂ on Ge(001) (model 2)", "note": "In our DFT code's HSE06 its barrier for holes from Ge into amorphous GeO₂, as a mean over its interfaces, is 0.71 eV (18%) under the median of 3 laboratories' measurements, which span 0.9 eV.", "HSE06": 2.24, "r²SCAN": 2.2, "PBEsol": 2.02}, {"member": "amorphous GeO₂, in a stack of GeO₂ on Ge(110)", "note": "In our DFT code's HSE06 its barrier for holes from Ge into amorphous GeO₂, as a mean over its interfaces, is 0.70 eV (17%) under the median of 3 laboratories' measurements, which span 0.9 eV.", "HSE06": 2.23, "r²SCAN": 2.2, "PBEsol": 2.02}, {"member": "amorphous GeO₂, in a stack of GeO₂ on Ge(111)", "note": "In our DFT code's HSE06 its barrier for holes from Ge into amorphous GeO₂, as a mean over its interfaces, is 0.59 eV (15%) under the median of 3 laboratories' measurements, which span 0.9 eV.", "HSE06": 2.26, "r²SCAN": 2.21, "PBEsol": 2.03}, {"member": "amorphous GeO₂, in a stack of nitrided GeO₂ on Ge(001)", "HSE06": 2.38, "r²SCAN": 2.33, "PBEsol": 2.11}], "agreement": {"margin": 0.1, "all methods": {"on_each_member's_sign": {"agree": 5, "disagree": 0, "too_close_to_tell": 1}, "on_each_pair's_order": {"agree": 8, "disagree": 0, "too_close_to_tell": 7}}, "r²SCAN against HSE06": {"on_each_member's_sign": {"agree": 5, "disagree": 0, "too_close_to_tell": 1}, "on_each_pair's_order": {"agree": 11, "disagree": 0, "too_close_to_tell": 4}, "mean_difference": -0.0383, "mean_absolute_difference_as_percent_of_the_mean_size": 2.0, "mean_absolute_difference_in_changes_between_members_as_percent_of_their_mean_size": 2.2}, "PBEsol against HSE06": {"on_each_member's_sign": {"agree": 5, "disagree": 0, "too_close_to_tell": 1}, "on_each_pair's_order": {"agree": 8, "disagree": 0, "too_close_to_tell": 7}, "mean_difference": -0.197, "mean_absolute_difference_as_percent_of_the_mean_size": 10.3, "mean_absolute_difference_in_changes_between_members_as_percent_of_their_mean_size": 11.4}}}]}